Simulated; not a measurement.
{"material": "amorphous Al₀.₅Y₀.₅O₁.₂₉N₀.₁₄ on GaN", "family": "amorphous insulators on GaN and silicon carbide", "design": {"channel": "GaN", "host": "Al", "guest": "Y", "share": 0.5, "nitrogen": 0.1}, "what": "one periodic stack of amorphous Al₀.₅Y₀.₅O₁.₂₉N₀.₁₄ and GaN(0001), with two interfaces", "formula": "Al24Ga120Y24H18N128O69", "method": "Quenched from the melt with the learned potential PET-MAD, and partly relaxed in r²SCAN with the channel's inner planes held. The barriers use this stack's line-up, HSE06 edges for the channel, and dielectric-dependent PBE0 edges for the vibrating glass. The channel is two mirrored halves, whose backs are capped with hydrogen and face each other across a gap.", "check_against_measurements": {"summary": "Barriers for holes were compared with 18 photoemission values from three groups, mostly of simple oxides on GaN. A change of insulator within one group's values was 0.63 eV off, against 1.03 eV for predicting no change, but among the metal oxides alone it was hardly better than predicting no change. Barriers for electrons failed the same check (1.6 eV off, no better than no change), and oxynitrides, the interface's own dipole and the other properties are unchecked.", "properties": {"barrier for holes": {"bar": "missed, with an error in a change of 0.63 eV, where 0.5 was allowed and predicting no change gives 1.03", "least_change_taken_as_resolved": "0.65 eV"}}, "failed": {"barrier for electrons": "an error in a change of 1.63 eV, against a bar of 0.50 and 1.60 for predicting no change"}}, "known_limit": "Against 12 measured cases on GaN and SiC, ten of this method's conduction edges were within about 0.8 eV, as often high as low. MgO's was about 3 eV too low, and that of an oxide of Al and Ti 1.5 eV too high. So a change in the barrier for electrons between insulators was no better than predicting none.", "caveats": ["By our own rule, a cell is partly crystallised if its cations' strongest Bragg peak is over half a perfect crystal's. Glassy ones have 0.15 to 0.4 of it, and some lie between.", "The hybrid's gaps of these glasses can miss those of real films by about 2 eV either way. Silica's is 9.9 eV against a measured 8.9 (Afanas'ev and Stesmans, 2000), and MgO's barriers on GaN are 2.3 eV for holes and 0.1 for electrons, against a measured 1.2 and 2.8 (Supardan and colleagues, 2019)."], "against_photoemission": "This very pair wasn't compared. In the check's Al₂O₃ on GaN, the insulator's conduction edge over the channel's valence edge is 0.13 eV above the median of 3 series of measurements (whose values span 0.8 eV), and the barrier for holes is within 0.1 eV of the median of 2 series of measurements (whose values span 0.8 eV). In the check's Al₀.₆₄Ti₀.₃₆O₁.₆₈ on GaN, the insulator's conduction edge over the channel's valence edge is 1.55 eV above one group's measured value, and the barrier for holes is 0.66 eV above one group's measured value. Nitrogen moves the valence edge, and this design may miss by another amount.", "quench_ps": 13.8, "partly_crystallised": false, "strongest_bragg_peak_of_the_cations": 0.178, "barriers_ev": {"electrons": 1.794, "holes": 0.529}, "r2scan_gap_at_one_k_point_ev": 1.195, "largest_force_left_ev_angstrom": 0.521, "structure_from_learned_potential": {"lattice_angstrom": [[9.567, 5.524, 0.0], [-9.567, 5.524, 0.0], [0.0, 0.0, 46.877]], "sites_fractional": [["Ga", 0.9965, 0.4984, 0.5997], ["Ga", 0.164, 0.8294, 0.5971], ["Ga", 0.9974, 0.998, 0.6011], ["Ga", 0.164, 0.3384, 0.5993], ["Ga", 0.3346, 0.6662, 0.5985], ["Ga", 0.3321, 0.1659, 0.5907], ["Ga", 0.4913, 0.4928, 0.6003], ["Ga", 0.6685, 0.831, 0.5971], ["Ga", 0.5039, 0.9958, 0.5971], ["Ga", 0.6629, 0.3323, 0.6003], ["Ga", 0.8281, 0.6628, 0.599], ["Ga", 0.8314, 0.1693, 0.5978], ["N", 0.1665, 0.6641, 0.5849], ["N", 0.3347, 0.9985, 0.5849], ["N", 0.1637, 0.1666, 0.5864], ["N", 0.3315, 0.4991, 0.5842], ["N", 0.5013, 0.8308, 0.5838], ["N", 0.4989, 0.3325, 0.5839], ["N", 0.66, 0.6599, 0.5852], ["N", 0.8348, 0.0013, 0.5849], ["N", 0.6634, 0.1669, 0.5849], ["N", 0.8284, 0.4965, 0.5852], ["N", 0.9977, 0.8334, 0.5856], ["N", 0.9971, 0.3332, 0.5845], ["Ga", 0.1666, 0.6651, 0.5433], ["Ga", 0.3337, 0.9982, 0.5421], ["Ga", 0.1637, 0.1668, 0.5429], ["Ga", 0.3336, 0.5001, 0.5433], ["Ga", 0.5, 0.8322, 0.5426], ["Ga", 0.5025, 0.3359, 0.5423], ["Ga", 0.6656, 0.6653, 0.5435], ["Ga", 0.8336, 0.0004, 0.5433], ["Ga", 0.6667, 0.1675, 0.5432], ["Ga", 0.8329, 0.4995, 0.5437], ["Ga", 0.9989, 0.8334, 0.5436], ["Ga", 0.9997, 0.3339, 0.5432], ["N", 0.0, 0.5, 0.5295], ["N", 0.1667, 0.8333, 0.5295], ["N", 0.0, 0.0, 0.5295], ["N", 0.1667, 0.3333, 0.5295], ["N", 0.3333, 0.6667, 0.5295], ["N", 0.3333, 0.1667, 0.5295], ["N", 0.5, 0.5, 0.5295], ["N", 0.6667, 0.8333, 0.5295], ["N", 0.5, 0.0, 0.5295], ["N", 0.6667, 0.3333, 0.5295], ["N", 0.8333, 0.6667, 0.5295], ["N", 0.8333, 0.1667, 0.5295], ["Ga", 0.0, 0.5, 0.4877], ["Ga", 0.1667, 0.8333, 0.4877], ["Ga", 0.0, 0.0, 0.4877], ["Ga", 0.1667, 0.3333, 0.4877], ["Ga", 0.3333, 0.6667, 0.4877], ["Ga", 0.3333, 0.1667, 0.4877], ["Ga", 0.5, 0.5, 0.4877], ["Ga", 0.6667, 0.8333, 0.4877], ["Ga", 0.5, 0.0, 0.4877], ["Ga", 0.6667, 0.3333, 0.4877], ["Ga", 0.8333, 0.6667, 0.4877], ["Ga", 0.8333, 0.1667, 0.4877], ["N", 0.1667, 0.6667, 0.4741], ["N", 0.3333, 1.0, 0.4741], ["N", 0.1667, 0.1667, 0.4741], ["N", 0.3333, 0.5, 0.4741], ["N", 0.5, 0.8333, 0.4741], ["N", 0.5, 0.3333, 0.4741], ["N", 0.6667, 0.6667, 0.4741], ["N", 0.8333, 1.0, 0.4741], ["N", 0.6667, 0.1667, 0.4741], ["N", 0.8333, 0.5, 0.4741], ["N", 0.0, 0.8333, 0.4741], ["N", 1.0, 0.3333, 0.4741], ["Ga", 0.1667, 0.6667, 0.4323], ["Ga", 0.3333, 1.0, 0.4323], ["Ga", 0.1667, 0.1667, 0.4323], ["Ga", 0.3333, 0.5, 0.4323], ["Ga", 0.5, 0.8333, 0.4323], ["Ga", 0.5, 0.3333, 0.4323], ["Ga", 0.6667, 0.6667, 0.4323], ["Ga", 0.8333, 1.0, 0.4323], ["Ga", 0.6667, 0.1667, 0.4323], ["Ga", 0.8333, 0.5, 0.4323], ["Ga", 0.0, 0.8333, 0.4323], ["Ga", 1.0, 0.3333, 0.4323], ["N", 0.0, 0.5, 0.4187], ["N", 0.1667, 0.8333, 0.4187], ["N", 0.0, 0.0, 0.4187], ["N", 0.1667, 0.3333, 0.4187], ["N", 0.3333, 0.6667, 0.4187], ["N", 0.3333, 0.1667, 0.4187], ["N", 0.5, 0.5, 0.4187], ["N", 0.6667, 0.8333, 0.4187], ["N", 0.5, 0.0, 0.4187], ["N", 0.6667, 0.3333, 0.4187], ["N", 0.8333, 0.6667, 0.4187], ["N", 0.8333, 0.1667, 0.4187], ["Ga", 0.0, 0.5, 0.3769], ["Ga", 0.1667, 0.8333, 0.3769], ["Ga", 0.0, 0.0, 0.3769], ["Ga", 0.1667, 0.3333, 0.3769], ["Ga", 0.3333, 0.6667, 0.3769], ["Ga", 0.3333, 0.1667, 0.3769], ["Ga", 0.5, 0.5, 0.3769], ["Ga", 0.6667, 0.8333, 0.3769], ["Ga", 0.5, 0.0, 0.3769], ["Ga", 0.6667, 0.3333, 0.3769], ["Ga", 0.8333, 0.6667, 0.3769], ["Ga", 0.8333, 0.1667, 0.3769], ["N", 0.1667, 0.6667, 0.3633], ["N", 0.3333, 1.0, 0.3633], ["N", 0.1667, 0.1667, 0.3633], ["N", 0.3333, 0.5, 0.3633], ["N", 0.5, 0.8333, 0.3633], ["N", 0.5, 0.3333, 0.3633], ["N", 0.6667, 0.6667, 0.3633], ["N", 0.8333, 1.0, 0.3633], ["N", 0.6667, 0.1667, 0.3633], ["N", 0.8333, 0.5, 0.3633], ["N", 0.0, 0.8333, 0.3633], ["N", 1.0, 0.3333, 0.3633], ["H", 0.3333, 1.0, 0.3415], ["H", 0.1667, 0.1667, 0.3415], ["H", 0.3333, 0.5, 0.3415], ["H", 0.5, 0.8333, 0.3415], ["H", 0.6667, 0.6667, 0.3415], ["H", 0.6667, 0.1667, 0.3415], ["H", 0.8333, 0.5, 0.3415], ["H", 0.0, 0.8333, 0.3415], ["H", 1.0, 0.3333, 0.3415], ["Ga", 0.0071, 0.5064, 0.9982], ["Ga", 0.1703, 0.8403, 0.0003], ["Ga", 0.9968, 0.0061, 0.9988], ["Ga", 0.1738, 0.3388, 0.0017], ["Ga", 0.3426, 0.6793, 0.0016], ["Ga", 0.3268, 0.1632, 0.9986], ["Ga", 0.512, 0.4974, 0.9998], ["Ga", 0.6695, 0.8345, 1.0], ["Ga", 0.5035, 0.0057, 0.9985], ["Ga", 0.6607, 0.3572, 0.9984], ["Ga", 0.8402, 0.6742, 0.9987], ["Ga", 0.8341, 0.173, 0.0062], ["N", 0.1701, 0.671, 0.0139], ["N", 0.3376, 0.0039, 0.0136], ["N", 0.1635, 0.1679, 0.0144], ["N", 0.3447, 0.5083, 0.0124], ["N", 0.5096, 0.8438, 0.0145], ["N", 0.4896, 0.3251, 0.0154], ["N", 0.6724, 0.6707, 0.0138], ["N", 0.8306, 0.0037, 0.0141], ["N", 0.6688, 0.1819, 0.0104], ["N", 0.8388, 0.5055, 0.0123], ["N", 0.0033, 0.8426, 0.0131], ["N", 0.004, 0.3391, 0.0134], ["Ga", 0.167, 0.6675, 0.0553], ["Ga", 0.3338, 0.0009, 0.055], ["Ga", 0.1667, 0.166, 0.0554], ["Ga", 0.336, 0.5016, 0.055], ["Ga", 0.5017, 0.8351, 0.0556], ["Ga", 0.4979, 0.3315, 0.056], ["Ga", 0.6675, 0.667, 0.0553], ["Ga", 0.8333, 0.9987, 0.0561], ["Ga", 0.6645, 0.1684, 0.055], ["Ga", 0.8342, 0.5008, 0.0546], ["Ga", 0.0006, 0.8347, 0.0549], ["Ga", 0.0021, 0.3358, 0.056], ["N", 0.0, 0.5, 0.0691], ["N", 0.1667, 0.8333, 0.0691], ["N", 0.0, 0.0, 0.0691], ["N", 0.1667, 0.3333, 0.0691], ["N", 0.3333, 0.6667, 0.0691], ["N", 0.3333, 0.1667, 0.0691], ["N", 0.5, 0.5, 0.0691], ["N", 0.6667, 0.8333, 0.0691], ["N", 0.5, 0.0, 0.0691], ["N", 0.6667, 0.3333, 0.0691], ["N", 0.8333, 0.6667, 0.0691], ["N", 0.8333, 0.1667, 0.0691], ["Ga", 0.0, 0.5, 0.1108], ["Ga", 0.1667, 0.8333, 0.1108], ["Ga", 0.0, 0.0, 0.1108], ["Ga", 0.1667, 0.3333, 0.1108], ["Ga", 0.3333, 0.6667, 0.1108], ["Ga", 0.3333, 0.1667, 0.1108], ["Ga", 0.5, 0.5, 0.1108], ["Ga", 0.6667, 0.8333, 0.1108], ["Ga", 0.5, 0.0, 0.1108], ["Ga", 0.6667, 0.3333, 0.1108], ["Ga", 0.8333, 0.6667, 0.1108], ["Ga", 0.8333, 0.1667, 0.1108], ["N", 0.1667, 0.6667, 0.1245], ["N", 0.3333, 1.0, 0.1245], ["N", 0.1667, 0.1667, 0.1245], ["N", 0.3333, 0.5, 0.1245], ["N", 0.5, 0.8333, 0.1245], ["N", 0.5, 0.3333, 0.1245], ["N", 0.6667, 0.6667, 0.1245], ["N", 0.8333, 1.0, 0.1245], ["N", 0.6667, 0.1667, 0.1245], ["N", 0.8333, 0.5, 0.1245], ["N", 0.0, 0.8333, 0.1245], ["N", 1.0, 0.3333, 0.1245], ["Ga", 0.1667, 0.6667, 0.1662], ["Ga", 0.3333, 1.0, 0.1662], ["Ga", 0.1667, 0.1667, 0.1662], ["Ga", 0.3333, 0.5, 0.1662], ["Ga", 0.5, 0.8333, 0.1662], ["Ga", 0.5, 0.3333, 0.1662], ["Ga", 0.6667, 0.6667, 0.1662], ["Ga", 0.8333, 1.0, 0.1662], ["Ga", 0.6667, 0.1667, 0.1662], ["Ga", 0.8333, 0.5, 0.1662], ["Ga", 0.0, 0.8333, 0.1662], ["Ga", 1.0, 0.3333, 0.1662], ["N", 0.0, 0.5, 0.1799], ["N", 0.1667, 0.8333, 0.1799], ["N", 0.0, 0.0, 0.1799], ["N", 0.1667, 0.3333, 0.1799], ["N", 0.3333, 0.6667, 0.1799], ["N", 0.3333, 0.1667, 0.1799], ["N", 0.5, 0.5, 0.1799], ["N", 0.6667, 0.8333, 0.1799], ["N", 0.5, 0.0, 0.1799], ["N", 0.6667, 0.3333, 0.1799], ["N", 0.8333, 0.6667, 0.1799], ["N", 0.8333, 0.1667, 0.1799], ["Ga", 0.0, 0.5, 0.2216], ["Ga", 0.1667, 0.8333, 0.2216], ["Ga", 0.0, 0.0, 0.2216], ["Ga", 0.1667, 0.3333, 0.2216], ["Ga", 0.3333, 0.6667, 0.2216], ["Ga", 0.3333, 0.1667, 0.2216], ["Ga", 0.5, 0.5, 0.2216], ["Ga", 0.6667, 0.8333, 0.2216], ["Ga", 0.5, 0.0, 0.2216], ["Ga", 0.6667, 0.3333, 0.2216], ["Ga", 0.8333, 0.6667, 0.2216], ["Ga", 0.8333, 0.1667, 0.2216], ["N", 0.1667, 0.6667, 0.2353], ["N", 0.3333, 1.0, 0.2353], ["N", 0.1667, 0.1667, 0.2353], ["N", 0.3333, 0.5, 0.2353], ["N", 0.5, 0.8333, 0.2353], ["N", 0.5, 0.3333, 0.2353], ["N", 0.6667, 0.6667, 0.2353], ["N", 0.8333, 1.0, 0.2353], ["N", 0.6667, 0.1667, 0.2353], ["N", 0.8333, 0.5, 0.2353], ["N", 0.0, 0.8333, 0.2353], ["N", 1.0, 0.3333, 0.2353], ["H", 0.3333, 1.0, 0.257], ["H", 0.1667, 0.1667, 0.257], ["H", 0.3333, 0.5, 0.257], ["H", 0.5, 0.8333, 0.257], ["H", 0.6667, 0.6667, 0.257], ["H", 0.6667, 0.1667, 0.257], ["H", 0.8333, 0.5, 0.257], ["H", 0.0, 0.8333, 0.257], ["H", 1.0, 0.3333, 0.257], ["N", 0.9304, 0.1516, 0.8741], ["Y", 0.414, 0.6653, 0.8825], ["Y", 0.2909, 0.6698, 0.708], ["O", 0.3124, 0.1831, 0.7468], ["Al", 0.9281, 0.7673, 0.8836], ["O", 0.1216, 0.1742, 0.9129], ["O", 0.1615, 0.2994, 0.7523], ["Y", 0.9072, 0.784, 0.8089], ["O", 0.6179, 0.3077, 0.6386], ["O", 0.2522, 0.4668, 0.6889], ["O", 0.75, 0.1728, 0.9127], ["O", 0.6117, 0.1178, 0.8672], ["O", 0.0827, 0.5866, 0.6928], ["Al", 0.5942, 0.6577, 0.7526], ["Al", 0.5045, 0.1436, 0.8419], ["Y", 0.7435, 0.4824, 0.8571], ["Al", 0.3382, 0.9362, 0.6537], ["O", 0.2205, 0.6709, 0.7553], ["Y", 0.7183, 0.9552, 0.7916], ["Y", 0.014, 0.38, 0.671], ["N", 0.4681, 0.1559, 0.8033], ["Y", 0.8343, 0.0123, 0.9191], ["O", 0.0811, 0.0105, 0.8469], ["O", 0.6128, 0.4667, 0.9694], ["O", 0.8154, 0.1663, 0.6372], ["O", 0.609, 0.6917, 0.7906], ["O", 0.472, 0.6104, 0.9264], ["Al", 0.5235, 0.7823, 0.9413], ["O", 0.563, 0.4872, 0.7458], ["O", 0.7458, 0.8066, 0.7403], ["Al", 0.4119, 0.391, 0.8488], ["Al", 0.8824, 0.2873, 0.8192], ["Al", 0.3295, 0.5027, 0.6535], ["O", 0.8412, 0.8345, 0.9029], ["O", 0.6861, 0.8491, 0.637], ["O", 0.2525, 0.2782, 0.8644], ["O", 0.493, 0.9561, 0.637], ["N", 0.9888, 0.4548, 0.8002], ["O", 0.987, 0.5072, 0.6381], ["Al", 0.8002, 0.2091, 0.8762], ["Y", 0.3116, 0.0467, 0.7108], ["Al", 0.827, 0.0256, 0.6526], ["N", 0.1891, 0.4741, 0.8918], ["O", 0.0632, 0.0122, 0.7843], ["O", 0.1076, 0.8454, 0.8936], ["Al", 0.1302, 0.1229, 0.7543], ["Y", 0.5884, 0.1196, 0.7658], ["Al", 0.0747, 0.0673, 0.6779], ["O", 0.3905, 0.0047, 0.9095], ["N", 0.5152, 0.5804, 0.8531], ["O", 0.5447, 0.1553, 0.7192], ["O", 0.6747, 0.9762, 0.6788], ["Y", 0.115, 0.6386, 0.8335], ["N", 0.4583, 0.4521, 0.64], ["O", 0.2542, 0.7437, 0.917], ["O", 0.8305, 0.5927, 0.901], ["Y", 0.6922, 0.6353, 0.9339], ["Y", 0.7062, 0.4071, 0.7176], ["O", 0.1822, 0.3383, 0.9625], ["O", 0.5024, 0.9918, 0.9596], ["Al", 0.467, 0.3018, 0.6569], ["O", 0.5086, 0.6903, 0.6821], ["O", 0.1683, 0.8782, 0.7404], ["O", 0.8303, 0.9209, 0.8251], ["O", 0.7538, 0.5219, 0.8087], ["Y", 0.2221, 0.5194, 0.937], ["O", 0.8753, 0.6962, 0.9601], ["Al", 0.4764, 0.6, 0.8164], ["Y", 0.1602, 0.3945, 0.791], ["Y", 0.6358, 0.1551, 0.6698], ["Al", 0.3402, 0.8885, 0.9427], ["O", 0.5357, 0.394, 0.6897], ["O", 0.0118, 0.0303, 0.7266], ["O", 0.3669, 0.7171, 0.9627], ["O", 0.0716, 0.9053, 0.6855], ["O", 0.3745, 0.673, 0.6377], ["O", 0.9833, 0.0164, 0.6403], ["Y", 0.9496, 0.8059, 0.7262], ["Y", 0.0, 0.6843, 0.664], ["O", 0.3306, 0.6197, 0.8049], ["Y", 0.2216, 0.0845, 0.8848], ["O", 0.3808, 0.4068, 0.8099], ["O", 0.2979, 0.7561, 0.8598], ["O", 0.8178, 0.6265, 0.6975], ["O", 0.9486, 0.1261, 0.6818], ["Al", 0.8611, 0.4913, 0.7831], ["O", 0.4273, 0.6351, 0.7449], ["O", 0.1853, 0.846, 0.9611], ["O", 0.3332, 0.0178, 0.8555], ["O", 0.7239, 0.1421, 0.8094], ["O", 0.9329, 0.6479, 0.7617], ["O", 0.9814, 0.0491, 0.961], ["O", 0.8505, 0.3566, 0.853], ["O", 0.5032, 0.8913, 0.7765], ["Al", 0.9634, 0.0756, 0.8414], ["O", 0.0067, 0.224, 0.818], ["O", 0.3966, 0.1137, 0.6618], ["O", 0.7195, 0.3578, 0.7635], ["O", 0.8215, 0.6641, 0.6378], ["O", 0.1824, 0.8379, 0.636], ["O", 0.6776, 0.8191, 0.9601], ["Al", 0.5321, 0.8244, 0.6574], ["O", 0.8084, 0.3184, 0.6916], ["Y", 0.345, 0.3735, 0.7195], ["Al", 0.572, 0.0439, 0.9041], ["Al", 0.1178, 0.2917, 0.8848], ["Y", 0.5403, 0.3712, 0.7873], ["O", 0.245, 0.1968, 0.6881], ["Al", 0.3788, 0.718, 0.7723], ["Y", 0.6524, 0.6164, 0.6675], ["O", 0.2876, 0.1506, 0.9606], ["O", 0.522, 0.3149, 0.8529], ["Y", 0.2335, 0.019, 0.8113], ["O", 0.9247, 0.6952, 0.8497], ["O", 0.7689, 0.0929, 0.7551], ["O", 0.1667, 0.3791, 0.6371], ["Al", 0.1525, 0.1758, 0.9497], ["Al", 0.2781, 0.8577, 0.8855], ["N", 0.5751, 0.8826, 0.9084], ["Y", 0.0257, 0.6754, 0.9342], ["Al", 0.1235, 0.7485, 0.7663], ["O", 0.3564, 0.8731, 0.6867], ["N", 0.1249, 0.7921, 0.8039], ["Y", 0.8061, 0.0144, 0.7188], ["O", 0.0363, 0.5175, 0.9592]]}, "structure_after_r2scan": {"lattice_angstrom": [[9.567, 5.524, 0.0], [-9.567, 5.524, 0.0], [0.0, 0.0, 46.877]], "sites_fractional": [["Ga", 0.996, 0.496, 0.5998], ["Ga", 0.1633, 0.8277, 0.5973], ["Ga", 0.997, 0.9971, 0.6005], ["Ga", 0.1652, 0.3379, 0.6002], ["Ga", 0.3341, 0.6637, 0.5984], ["Ga", 0.333, 0.1652, 0.5916], ["Ga", 0.4908, 0.4899, 0.6008], ["Ga", 0.6677, 0.8291, 0.5974], ["Ga", 0.5036, 0.9939, 0.5977], ["Ga", 0.6631, 0.3295, 0.6009], ["Ga", 0.8271, 0.6608, 0.5995], ["Ga", 0.8317, 0.1665, 0.5991], ["N", 0.1658, 0.6624, 0.585], ["N", 0.3346, 0.997, 0.5852], ["N", 0.1643, 0.1659, 0.5864], ["N", 0.3317, 0.4972, 0.5843], ["N", 0.501, 0.8295, 0.5839], ["N", 0.5001, 0.331, 0.5841], ["N", 0.6599, 0.6585, 0.5854], ["N", 0.8337, 0.9994, 0.585], ["N", 0.6645, 0.1646, 0.5854], ["N", 0.8282, 0.4949, 0.5855], ["N", 0.9971, 0.8314, 0.5857], ["N", 0.997, 0.3305, 0.5851], ["Ga", 0.1664, 0.6648, 0.5435], ["Ga", 0.3338, 0.9982, 0.5425], ["Ga", 0.1641, 0.167, 0.5433], ["Ga", 0.3336, 0.4998, 0.5434], ["Ga", 0.5001, 0.8321, 0.5428], ["Ga", 0.5026, 0.3357, 0.5426], ["Ga", 0.6654, 0.665, 0.5438], ["Ga", 0.8333, 0.0004, 0.5435], ["Ga", 0.667, 0.1673, 0.5437], ["Ga", 0.8327, 0.4992, 0.544], ["Ga", 0.9986, 0.8329, 0.5437], ["Ga", 0.9996, 0.3333, 0.5437], ["N", 0.0, 0.5, 0.5295], ["N", 0.1667, 0.8333, 0.5295], ["N", 0.0, 0.0, 0.5295], ["N", 0.1667, 0.3333, 0.5295], ["N", 0.3333, 0.6667, 0.5295], ["N", 0.3333, 0.1667, 0.5295], ["N", 0.5, 0.5, 0.5295], ["N", 0.6667, 0.8333, 0.5295], ["N", 0.5, 0.0, 0.5295], ["N", 0.6667, 0.3333, 0.5295], ["N", 0.8333, 0.6667, 0.5295], ["N", 0.8333, 0.1667, 0.5295], ["Ga", 0.0, 0.5, 0.4877], ["Ga", 0.1667, 0.8333, 0.4877], ["Ga", 0.0, 0.0, 0.4877], ["Ga", 0.1667, 0.3333, 0.4877], ["Ga", 0.3333, 0.6667, 0.4877], ["Ga", 0.3333, 0.1667, 0.4877], ["Ga", 0.5, 0.5, 0.4877], ["Ga", 0.6667, 0.8333, 0.4877], ["Ga", 0.5, 0.0, 0.4877], ["Ga", 0.6667, 0.3333, 0.4877], ["Ga", 0.8333, 0.6667, 0.4877], ["Ga", 0.8333, 0.1667, 0.4877], ["N", 0.1667, 0.6667, 0.4741], ["N", 0.3333, 1.0, 0.4741], ["N", 0.1667, 0.1667, 0.4741], ["N", 0.3333, 0.5, 0.4741], ["N", 0.5, 0.8333, 0.4741], ["N", 0.5, 0.3333, 0.4741], ["N", 0.6667, 0.6667, 0.4741], ["N", 0.8333, 1.0, 0.4741], ["N", 0.6667, 0.1667, 0.4741], ["N", 0.8333, 0.5, 0.4741], ["N", 0.0, 0.8333, 0.4741], ["N", 1.0, 0.3333, 0.4741], ["Ga", 0.1667, 0.6667, 0.4323], ["Ga", 0.3333, 1.0, 0.4323], ["Ga", 0.1667, 0.1667, 0.4323], ["Ga", 0.3333, 0.5, 0.4323], ["Ga", 0.5, 0.8333, 0.4323], ["Ga", 0.5, 0.3333, 0.4323], ["Ga", 0.6667, 0.6667, 0.4323], ["Ga", 0.8333, 1.0, 0.4323], ["Ga", 0.6667, 0.1667, 0.4323], ["Ga", 0.8333, 0.5, 0.4323], ["Ga", 0.0, 0.8333, 0.4323], ["Ga", 1.0, 0.3333, 0.4323], ["N", 0.0, 0.5, 0.4187], ["N", 0.1667, 0.8333, 0.4187], ["N", 0.0, 0.0, 0.4187], ["N", 0.1667, 0.3333, 0.4187], ["N", 0.3333, 0.6667, 0.4187], ["N", 0.3333, 0.1667, 0.4187], ["N", 0.5, 0.5, 0.4187], ["N", 0.6667, 0.8333, 0.4187], ["N", 0.5, 0.0, 0.4187], ["N", 0.6667, 0.3333, 0.4187], ["N", 0.8333, 0.6667, 0.4187], ["N", 0.8333, 0.1667, 0.4187], ["Ga", 0.0, 0.5, 0.3769], ["Ga", 0.1667, 0.8333, 0.3769], ["Ga", 0.0, 0.0, 0.3769], ["Ga", 0.1667, 0.3333, 0.3769], ["Ga", 0.3333, 0.6667, 0.3769], ["Ga", 0.3333, 0.1667, 0.3769], ["Ga", 0.5, 0.5, 0.3769], ["Ga", 0.6667, 0.8333, 0.3769], ["Ga", 0.5, 0.0, 0.3769], ["Ga", 0.6667, 0.3333, 0.3769], ["Ga", 0.8333, 0.6667, 0.3769], ["Ga", 0.8333, 0.1667, 0.3769], ["N", 0.1667, 0.6667, 0.3633], ["N", 0.3333, 1.0, 0.3633], ["N", 0.1667, 0.1667, 0.3633], ["N", 0.3333, 0.5, 0.3633], ["N", 0.5, 0.8333, 0.3633], ["N", 0.5, 0.3333, 0.3633], ["N", 0.6667, 0.6667, 0.3633], ["N", 0.8333, 1.0, 0.3633], ["N", 0.6667, 0.1667, 0.3633], ["N", 0.8333, 0.5, 0.3633], ["N", 0.0, 0.8333, 0.3633], ["N", 1.0, 0.3333, 0.3633], ["H", 0.3333, 1.0, 0.3415], ["H", 0.1667, 0.1667, 0.3415], ["H", 0.3333, 0.5, 0.3415], ["H", 0.5, 0.8333, 0.3415], ["H", 0.6667, 0.6667, 0.3415], ["H", 0.6667, 0.1667, 0.3415], ["H", 0.8333, 0.5, 0.3415], ["H", 0.0, 0.8333, 0.3415], ["H", 1.0, 0.3333, 0.3415], ["Ga", 0.0061, 0.5066, 0.9972], ["Ga", 0.17, 0.8391, 0.9994], ["Ga", 0.9965, 0.0043, 0.9992], ["Ga", 0.1724, 0.3377, 0.0015], ["Ga", 0.3424, 0.6787, 0.001], ["Ga", 0.3283, 0.1634, 0.9988], ["Ga", 0.5123, 0.4961, 0.9994], ["Ga", 0.6691, 0.8328, 0.9997], ["Ga", 0.5035, 0.0056, 0.9982], ["Ga", 0.6607, 0.3558, 0.9981], ["Ga", 0.8399, 0.6731, 0.9984], ["Ga", 0.8344, 0.1727, 0.006], ["N", 0.1703, 0.6703, 0.0135], ["N", 0.3368, 0.0025, 0.0135], ["N", 0.1639, 0.1677, 0.0144], ["N", 0.3443, 0.5076, 0.0119], ["N", 0.5092, 0.8427, 0.0142], ["N", 0.4902, 0.3251, 0.0156], ["N", 0.6722, 0.6693, 0.0137], ["N", 0.8302, 0.0028, 0.014], ["N", 0.6687, 0.181, 0.0107], ["N", 0.8387, 0.5048, 0.0123], ["N", 0.0038, 0.8414, 0.0131], ["N", 0.0037, 0.3395, 0.0133], ["Ga", 0.1668, 0.6674, 0.0549], ["Ga", 0.3335, 0.0006, 0.0547], ["Ga", 0.1668, 0.1661, 0.0553], ["Ga", 0.3363, 0.5018, 0.0547], ["Ga", 0.5017, 0.835, 0.0553], ["Ga", 0.498, 0.3315, 0.056], ["Ga", 0.6676, 0.6668, 0.0551], ["Ga", 0.833, 0.9985, 0.0559], ["Ga", 0.6643, 0.1686, 0.0548], ["Ga", 0.8343, 0.5008, 0.0544], ["Ga", 0.0007, 0.8343, 0.0547], ["Ga", 0.0021, 0.3362, 0.0557], ["N", 0.0, 0.5, 0.0691], ["N", 0.1667, 0.8333, 0.0691], ["N", 0.0, 0.0, 0.0691], ["N", 0.1667, 0.3333, 0.0691], ["N", 0.3333, 0.6667, 0.0691], ["N", 0.3333, 0.1667, 0.0691], ["N", 0.5, 0.5, 0.0691], ["N", 0.6667, 0.8333, 0.0691], ["N", 0.5, 0.0, 0.0691], ["N", 0.6667, 0.3333, 0.0691], ["N", 0.8333, 0.6667, 0.0691], ["N", 0.8333, 0.1667, 0.0691], ["Ga", 0.0, 0.5, 0.1108], ["Ga", 0.1667, 0.8333, 0.1108], ["Ga", 0.0, 0.0, 0.1108], ["Ga", 0.1667, 0.3333, 0.1108], ["Ga", 0.3333, 0.6667, 0.1108], ["Ga", 0.3333, 0.1667, 0.1108], ["Ga", 0.5, 0.5, 0.1108], ["Ga", 0.6667, 0.8333, 0.1108], ["Ga", 0.5, 0.0, 0.1108], ["Ga", 0.6667, 0.3333, 0.1108], ["Ga", 0.8333, 0.6667, 0.1108], ["Ga", 0.8333, 0.1667, 0.1108], ["N", 0.1667, 0.6667, 0.1245], ["N", 0.3333, 1.0, 0.1245], ["N", 0.1667, 0.1667, 0.1245], ["N", 0.3333, 0.5, 0.1245], ["N", 0.5, 0.8333, 0.1245], ["N", 0.5, 0.3333, 0.1245], ["N", 0.6667, 0.6667, 0.1245], ["N", 0.8333, 1.0, 0.1245], ["N", 0.6667, 0.1667, 0.1245], ["N", 0.8333, 0.5, 0.1245], ["N", 0.0, 0.8333, 0.1245], ["N", 1.0, 0.3333, 0.1245], ["Ga", 0.1667, 0.6667, 0.1662], ["Ga", 0.3333, 1.0, 0.1662], ["Ga", 0.1667, 0.1667, 0.1662], ["Ga", 0.3333, 0.5, 0.1662], ["Ga", 0.5, 0.8333, 0.1662], ["Ga", 0.5, 0.3333, 0.1662], ["Ga", 0.6667, 0.6667, 0.1662], ["Ga", 0.8333, 1.0, 0.1662], ["Ga", 0.6667, 0.1667, 0.1662], ["Ga", 0.8333, 0.5, 0.1662], ["Ga", 0.0, 0.8333, 0.1662], ["Ga", 1.0, 0.3333, 0.1662], ["N", 0.0, 0.5, 0.1799], ["N", 0.1667, 0.8333, 0.1799], ["N", 0.0, 0.0, 0.1799], ["N", 0.1667, 0.3333, 0.1799], ["N", 0.3333, 0.6667, 0.1799], ["N", 0.3333, 0.1667, 0.1799], ["N", 0.5, 0.5, 0.1799], ["N", 0.6667, 0.8333, 0.1799], ["N", 0.5, 0.0, 0.1799], ["N", 0.6667, 0.3333, 0.1799], ["N", 0.8333, 0.6667, 0.1799], ["N", 0.8333, 0.1667, 0.1799], ["Ga", 0.0, 0.5, 0.2216], ["Ga", 0.1667, 0.8333, 0.2216], ["Ga", 0.0, 0.0, 0.2216], ["Ga", 0.1667, 0.3333, 0.2216], ["Ga", 0.3333, 0.6667, 0.2216], ["Ga", 0.3333, 0.1667, 0.2216], ["Ga", 0.5, 0.5, 0.2216], ["Ga", 0.6667, 0.8333, 0.2216], ["Ga", 0.5, 0.0, 0.2216], ["Ga", 0.6667, 0.3333, 0.2216], ["Ga", 0.8333, 0.6667, 0.2216], ["Ga", 0.8333, 0.1667, 0.2216], ["N", 0.1667, 0.6667, 0.2353], ["N", 0.3333, 1.0, 0.2353], ["N", 0.1667, 0.1667, 0.2353], ["N", 0.3333, 0.5, 0.2353], ["N", 0.5, 0.8333, 0.2353], ["N", 0.5, 0.3333, 0.2353], ["N", 0.6667, 0.6667, 0.2353], ["N", 0.8333, 1.0, 0.2353], ["N", 0.6667, 0.1667, 0.2353], ["N", 0.8333, 0.5, 0.2353], ["N", 0.0, 0.8333, 0.2353], ["N", 1.0, 0.3333, 0.2353], ["H", 0.3333, 1.0, 0.257], ["H", 0.1667, 0.1667, 0.257], ["H", 0.3333, 0.5, 0.257], ["H", 0.5, 0.8333, 0.257], ["H", 0.6667, 0.6667, 0.257], ["H", 0.6667, 0.1667, 0.257], ["H", 0.8333, 0.5, 0.257], ["H", 0.0, 0.8333, 0.257], ["H", 1.0, 0.3333, 0.257], ["N", 0.9284, 0.1402, 0.8769], ["Y", 0.4117, 0.6469, 0.8819], ["Y", 0.284, 0.6583, 0.7092], ["O", 0.3072, 0.1677, 0.7464], ["Al", 0.9637, 0.8212, 0.8769], ["O", 0.1304, 0.1622, 0.9135], ["O", 0.1612, 0.2886, 0.7547], ["Y", 0.8903, 0.7578, 0.8083], ["O", 0.6162, 0.2973, 0.6389], ["O", 0.2455, 0.4552, 0.6901], ["O", 0.7537, 0.1592, 0.9172], ["O", 0.6178, 0.1184, 0.872], ["O", 0.0783, 0.5756, 0.6929], ["Al", 0.5874, 0.6415, 0.7528], ["Al", 0.5216, 0.1329, 0.8414], ["Y", 0.7433, 0.4813, 0.8609], ["Al", 0.3353, 0.9288, 0.6538], ["O", 0.2127, 0.6563, 0.7562], ["Y", 0.6964, 0.9489, 0.7996], ["Y", 0.0109, 0.3713, 0.6713], ["N", 0.461, 0.1355, 0.8032], ["Y", 0.8335, 0.9972, 0.9202], ["O", 0.061, 0.982, 0.8564], ["O", 0.6118, 0.4613, 0.9694], ["O", 0.817, 0.1588, 0.6387], ["O", 0.6105, 0.6794, 0.7909], ["O", 0.4695, 0.5952, 0.9266], ["Al", 0.5246, 0.7658, 0.9404], ["O", 0.5537, 0.4688, 0.7471], ["O", 0.7305, 0.7759, 0.735], ["Al", 0.4133, 0.3724, 0.8488], ["Al", 0.8764, 0.2786, 0.824], ["Al", 0.3342, 0.5036, 0.6554], ["O", 0.8512, 0.8251, 0.9028], ["O", 0.6831, 0.8443, 0.6373], ["O", 0.256, 0.2543, 0.8647], ["O", 0.4915, 0.9509, 0.6374], ["N", 0.9817, 0.437, 0.8022], ["O", 0.9827, 0.4982, 0.6382], ["Al", 0.8056, 0.2072, 0.8809], ["Y", 0.2983, 0.0329, 0.7108], ["Al", 0.8204, 0.014, 0.6543], ["N", 0.1928, 0.4561, 0.8913], ["O", 0.0854, 0.0311, 0.7917], ["O", 0.1191, 0.8423, 0.8936], ["Al", 0.1313, 0.1124, 0.7583], ["Y", 0.5698, 0.0978, 0.7646], ["Al", 0.0711, 0.056, 0.6751], ["O", 0.3913, 0.9913, 0.911], ["N", 0.517, 0.5629, 0.8532], ["O", 0.5369, 0.1398, 0.7187], ["O", 0.6667, 0.9614, 0.6803], ["Y", 0.1005, 0.6221, 0.8355], ["N", 0.4572, 0.4447, 0.6403], ["O", 0.2516, 0.7283, 0.9163], ["O", 0.815, 0.5636, 0.9035], ["Y", 0.6938, 0.6203, 0.9324], ["Y", 0.7016, 0.3948, 0.7187], ["O", 0.1754, 0.3333, 0.9624], ["O", 0.4996, 0.992, 0.9597], ["Al", 0.4683, 0.2951, 0.6569], ["O", 0.4927, 0.6693, 0.6803], ["O", 0.1602, 0.8626, 0.741], ["O", 0.8281, 0.9047, 0.8269], ["O", 0.7537, 0.5095, 0.8095], ["Y", 0.2151, 0.5127, 0.9358], ["O", 0.8743, 0.6919, 0.9601], ["Al", 0.4745, 0.5808, 0.8164], ["Y", 0.1514, 0.3718, 0.7943], ["Y", 0.6297, 0.1424, 0.672], ["Al", 0.3399, 0.8675, 0.9435], ["O", 0.5321, 0.3823, 0.6901], ["O", 0.994, 0.0054, 0.7353], ["O", 0.3693, 0.7166, 0.9619], ["O", 0.0608, 0.8957, 0.6861], ["O", 0.3713, 0.6688, 0.6371], ["O", 0.9821, 0.0138, 0.6396], ["Y", 0.9418, 0.789, 0.7263], ["Y", 0.9967, 0.6734, 0.6642], ["O", 0.3279, 0.5984, 0.8053], ["Y", 0.254, 0.0854, 0.8909], ["O", 0.3781, 0.3885, 0.8106], ["O", 0.294, 0.7387, 0.8593], ["O", 0.8157, 0.6086, 0.6972], ["O", 0.9394, 0.099, 0.6843], ["Al", 0.8558, 0.4725, 0.784], ["O", 0.4236, 0.6259, 0.7454], ["O", 0.1849, 0.838, 0.9605], ["O", 0.3445, 0.0076, 0.8573], ["O", 0.7057, 0.1367, 0.8177], ["O", 0.925, 0.6304, 0.7622], ["O", 0.9827, 0.0432, 0.9613], ["O", 0.8584, 0.3572, 0.8576], ["O", 0.487, 0.874, 0.7797], ["Al", 0.9572, 0.0591, 0.8444], ["O", 0.9908, 0.2044, 0.8212], ["O", 0.39, 0.1056, 0.6616], ["O", 0.714, 0.3378, 0.7643], ["O", 0.8181, 0.658, 0.6382], ["O", 0.1785, 0.8328, 0.6363], ["O", 0.6775, 0.8128, 0.9602], ["Al", 0.5267, 0.815, 0.6575], ["O", 0.8051, 0.305, 0.693], ["Y", 0.3357, 0.3574, 0.7209], ["Al", 0.575, 0.0351, 0.9076], ["Al", 0.1213, 0.2729, 0.8853], ["Y", 0.5387, 0.3538, 0.7889], ["O", 0.2333, 0.1823, 0.689], ["Al", 0.3693, 0.6997, 0.7735], ["Y", 0.6508, 0.606, 0.669], ["O", 0.292, 0.1532, 0.9607], ["O", 0.5285, 0.3022, 0.8519], ["Y", 0.2345, 0.0016, 0.8156], ["O", 0.9235, 0.6897, 0.8506], ["O", 0.75, 0.064, 0.7603], ["O", 0.1701, 0.3775, 0.6379], ["Al", 0.1524, 0.1725, 0.9503], ["Al", 0.2859, 0.8478, 0.8851], ["N", 0.572, 0.8691, 0.9083], ["Y", 0.018, 0.6739, 0.9316], ["Al", 0.1167, 0.7346, 0.7672], ["O", 0.3496, 0.8615, 0.6866], ["N", 0.1134, 0.7755, 0.8049], ["Y", 0.8008, 0.9973, 0.7227], ["O", 0.0334, 0.5172, 0.9583]]}, "definitions": "The barrier for holes is the channel's valence edge less the insulator's, and that for electrons is the insulator's conduction edge less the channel's. By our own rule, the glass's valence edge passes over one filled level for every 20 anions, which in oxides usually puts it 0.2 to 0.7 eV under the highest, and with nitrogen can put it further. Its conduction edge passes over up to as many empty levels that are spread over fewer than ten atoms.", "run_times": ["r²SCAN and HSE06 on the channel's crystal (4 atoms): 11 s on 16 vCPUs (Intel Xeon).", "melt, quench and vibrations of the glass with PET-MAD, 6 runs (112 atoms): 2,210 to 2,856 s each on 4 vCPUs (AMD EPYC).", "r²SCAN relaxation of the glass in the DFT code, 6 runs (112 atoms): 178 to 834 s each on 16 vCPUs (AMD EPYC, Intel Xeon).", "levels of the glass in the DFT code, once with HSE06 and twice with dielectric-dependent PBE0, 6 runs (112 atoms): 197 to 397 s each on 16 vCPUs (AMD EPYC, Intel Xeon).", "melt and quench of the insulator on the channel with PET-MAD, 10 runs (293 atoms): 1,160 to 1,787 s each on 16 vCPUs (AMD EPYC, Intel Xeon).", "r²SCAN relaxation of the stack in the DFT code, 10 runs (383 atoms): 338 to 972 s each on 16 vCPUs (AMD EPYC, Intel Xeon)."]}